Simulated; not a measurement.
{"formula": "CuGaW2O8", "space_group": "C2/c", "property": "band gap", "method": {"name": "HSE06, without phonons or spin–orbit coupling, but for the values that name the coupling", "program": "dft", "known_error": "In our tests on nine compounds of Cu with an early transition metal, HSE06 was usually too wide, by 0.3 eV on average, and in two such oxides of Ag it was within 0.25."}, "notes": ["HSE06's band edges were sought on its k-mesh, at points where the ground state's bands lie at or near their edges, and where its own levels pointed to a narrower gap. So a place that symmetry doesn't fix is usually taken from those bands, and is only rough.", "The change that spin–orbit coupling makes to the gap is from HSE06 made self-consistent with it.", "Coordinates of k are in the reciprocal axes of the conventional cell.", "The remaining notes are on the crystal's structure and ground state.", "r²SCAN binds monovalent Cu in oxides too weakly against divalent Cu and the metal, by about 0.1 eV for each Cu atom in our test against measurement. So it makes Cu₂O unstable against CuO and Cu, though the real one is stable."], "values": {"band_gap_eV": 1.76, "gap_type": "indirect", "valence_top_at": "near k = (0.72, 0, 0.47)", "conduction_bottom_at": "zone-boundary point k = (0, 1, 0)", "least_direct_gap_eV": 1.91, "least_direct_gap_at": "near k = (0.75, 0, 0.36)", "band_gap_with_spin_orbit_eV": 1.75, "least_direct_gap_with_spin_orbit_eV": 1.87}, "structure": {"cell": {"a": 9.211, "b": 11.369, "c": 4.914, "beta": 90.63}, "sites": [["Cu", "4e", 0, 0.161, 0.25], ["Ga", "4e", 0, 0.6669, 0.25], ["W", "8f", 0.2509, 0.4099, 0.2547], ["O", "8f", 0.1178, 0.3183, 0.0825], ["O", "8f", 0.1215, 0.1951, 0.6087], ["O", "8f", 0.1352, 0.4399, 0.5773], ["O", "8f", 0.144, 0.0488, 0.0573]], "relaxed_in": "r²SCAN", "starting_structure": "a calculated one from the Materials Project"}, "ground_state": {"method": "r²SCAN", "program": "dft", "energy_above_hull_meV_per_atom": 20, "band_gap_eV": 0.88, "band_gap_with_spin_orbit_eV": 0.87, "magnetic_order": "none"}, "run_times": {"this_property": ["HSE06 single point with band energies, 2 runs (24 atoms): 20 s (16 k-points, bands at 2 k-points) and 47 s (54 k-points, bands at 6 k-points) on 16 vCPUs (AMD EPYC).", "HSE06+SOC single point with band energies (24 atoms, 16 k-points, bands at 2 k-points): 91 s on 32 vCPUs (AMD EPYC).", "Together these used 66 vCPU-minutes."]}}